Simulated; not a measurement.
{"formula": "Sc2TeS2", "space_group": "Immm", "property": "electronic permittivity and Born charges", "method": {"name": "HSE06 perturbation theory, with the ions held, on the structure from r²SCAN+rVV10", "program": "dft", "known_error": "In our tests of HSE06 on 19 crystals without moments, the electronic permittivity was typically 2% from the measured one, and at worst 35% too low."}, "notes": ["The indices and the reflectance, at normal incidence, hold well below the gap and above the vibrations, and the polarisability is by Clausius and Mossotti's relation. A single permittivity is a mean over directions, and the single index and the reflectance follow from the mean electronic permittivity. The principal indices are listed lowest first, and the birefringence is their spread.", "Tensors have x along a and y in the plane of a and b, and a Born tensor is that of the atom at its site's listed position, with a row for each direction of the field.", "The structure's stability wasn't tested in HSE06.", "The values leave out spin–orbit coupling.", "The remaining notes are on the crystal's structure and ground state.", "Without spin–orbit coupling, a narrow gap in r²SCAN+rVV10 of a compound of Sb, Te, Hg or Tl can be too wide as well as too narrow."], "caution": "Some of these results are doubtful; see the notes after them.", "structure": {"cell": {"a": 3.9, "b": 5.079, "c": 12.531}, "sites": [["Sc", "4i", 0, 0, 0.1707], ["Te", "2b", 0, 0.5, 0.5], ["S", "4j", 0.5, 0, 0.3044]], "relaxed_in": "r²SCAN+rVV10", "starting_structure": "a calculated one, made by putting other elements into a structure from the Materials Project or the Crystallography Open Database and relaxing it with the learned potential PET-OMat"}, "values": {"electronic_permittivity": 7.83, "refractive_index": 2.8, "principal_refractive_indices": [2.58, 2.81, 2.99], "birefringence": 0.41, "reflectance_below_the_gap": 0.224, "electronic_polarisability_Å3_per_formula_unit": 20.6, "electronic_permittivity_tensor": [[8.94, 0, 0], [0, 6.66, 0], [0, 0, 7.9]], "born_charges_e": [{"site": "Sc", "mean": 4.1, "tensor": [[4.49, 0, 0], [0, 3.95, 0], [0, 0, 3.87]]}, {"site": "Te", "mean": -2.66, "tensor": [[-3.85, 0, 0], [0, -0.52, 0], [0, 0, -3.62]]}, {"site": "S", "mean": -2.77, "tensor": [[-2.57, 0, 0], [0, -3.69, 0], [0, 0, -2.06]]}]}, "ground_state": {"method": "r²SCAN+rVV10", "program": "dft", "energy_above_hull_meV_per_atom": 25, "magnetic_order": "none"}, "notes_on_the_results": {"notes": ["Where the gap without exact exchange is narrow or closed, as it is here, HSE06's electronic permittivity can be far off."]}, "run_times": {"this_property": ["HSE06 single point (5 atoms, 36 k-points): 5 s on 16 vCPUs (AMD EPYC).", "HSE06 DFPT permittivity and Born charges with their ground state (5 atoms, 36 k-points, 1,792-point k-mesh for the field's response in a reduced basis, 18-point k-mesh for the exact exchange in that response): 12 min on 32 vCPUs (AMD EPYC).", "Together these used 6.4 vCPU-hours."]}}